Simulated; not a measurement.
{"formula": "Li2MoO4", "space_group": "R-3", "property": "sound speeds, the Debye temperature, and rough estimates of the thermal conductivity", "method": {"name": "Christoffel's equation for sound, starting from the crystal as relaxed in r²SCAN+D4", "program": "dft", "run_in": "r²SCAN+D4", "by_quantity": ["Debye temperature, longitudinal speed of sound, transverse speed of sound: r²SCAN+D4, from the elastic constants"], "in_general": "The elastic constants, from strained cells in the ground state's own method, give the speeds and the Debye temperature. Cahill's model gives the conductivity of a glass, and Slack's formula a rough one for the crystal, with no scattering calculated and the anharmonicity guessed from Poisson's ratio. In our test on 51 measured crystals, with r²SCAN's elastic constants, Slack's was typically off by a factor of 2.6, either way. The ground state's own program gives the stresses. Our own scripts fit the elastic constants to them, and apply the published formulas."}, "caution": "Some of these results are doubtful; see the notes after them.", "values": {"longitudinal_sound_speed_of_a_polycrystal_in_km/s": 4.81, "shear_sound_speed_of_a_polycrystal_in_km/s": 2.41, "Debye_mean_of_the_sound_speeds_in_km/s": 2.67, "highest_sound_speed_in_any_direction_in_km/s": 5.52, "lowest_sound_speed_in_any_direction_in_km/s": 2.13, "acoustic_impedance_of_a_polycrystal_in_MRayl": 14.9, "Debye_temperature_from_the_elastic_constants_in_K": 336, "least_lattice_thermal_conductivity_at_300_K_by_Cahill's_model_in_W/(m_K)": 0.86, "lattice_thermal_conductivity_at_300_K_by_Slack's_formula_in_W/(m_K)": 0.5}, "structure": {"cell": {"a": 14.25, "c": 9.507}, "sites": [["Li", "18f", 0.0194, 0.2116, 0.414], ["Li", "18f", 0.0236, 0.2141, 0.0848], ["Mo", "18f", 0.0198, 0.2153, 0.7493], ["O", "18f", 0.0013, 0.3286, 0.7481], ["O", "18f", 0.0881, 0.214, 0.5947], ["O", "18f", 0.0902, 0.2154, 0.9032], ["O", "18f", 0.0983, 0.2084, 0.2499]], "relaxed_in": "r²SCAN+D4", "starting_structure": "a measured one from the Crystallography Open Database"}, "notes_on_the_results": {"notes": ["Sound, from the elastic constants by the DFT code's r²SCAN+D4: in a polycrystal 4.81 km/s lengthwise and 2.41 in shear, from a bulk modulus of 47.9 GPa, a shear modulus of 18.0 GPa and a density of 3.11 g/cm³. Its acoustic impedance is 14.9 MRayl.", "The three waves' speeds in km/s are 4.75, 2.35 and 2.13 along a; 5.52, 2.35 and 2.35 along c. Over all directions they range from 2.13 to 5.52.", "Debye temperature: 336 K, from a mean speed of 2.67 km/s, which is over the single crystal's directions and weights the slowest waves most.", "Cahill's model gives 0.86 W/(m K) at 300 K for the conductivity that its lattice would have as a glass, which is roughly the least that it could have.", "Slack's formula gives 0.47 W/(m K) at 300 K, for 42 atoms in the primitive cell and a Grüneisen parameter of 2.00, which is only guessed from Poisson's ratio, 0.33. No scattering of phonons was calculated. That is under the value for a glass, so one of the two estimates has failed here.", "A scan of these strained cells with the program dftd4 found no sharp step in D4."]}, "run_times": {"this_calculation": ["r²SCAN+D4 relaxation in a fixed cell for the elastic constants, 5 runs (42 atoms, 32 k-points): from 20 s (4 steps) to 67 s (5 steps) on 16 vCPUs, summing to 3.9 min.", "dftd4, D4 dispersion coefficients under strain (42 atoms): 2 s on 4 vCPUs (AMD EPYC).", "Together these used 63 vCPU-minutes."]}}